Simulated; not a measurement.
{"formula": "YS", "space_group": "Fm-3m", "property": "the elastic constants, and the bulk, shear and Young's moduli, in a hybrid", "method": {"name": "small strains in a hybrid, starting from the crystal as relaxed in r²SCANh", "program": "dft", "run_in": "r²SCANh", "as_run": ["The DFT code strained the relaxed crystal in r²SCANh. Its stresses are corrected for a coarse k-mesh by runs of r²SCAN. r²SCAN has next to no gap there, so that correction is rough. With unscreened exchange a metal's shear constants may be further off."], "in_general": "The crystal is strained slightly along each independent direction, in the hybrid that relaxed it and its own magnetic order. Each cell's atoms are relaxed on a coarse k-mesh, and r²SCAN's change of stress on a fine one corrects for that, except in a magnetic or correlated insulator, or where a strain nearly closes r²SCAN's gap. The moduli are Hill's means at 0 K. The DFT code relaxes the crystal and each strained cell's atoms, and gives the stresses. Our own scripts combine them and fit the constants."}, "caution": "Some of these results are doubtful; see the notes after them.", "values": {"bulk_modulus_in_GPa": 102, "shear_modulus_in_GPa": 47, "Young's_modulus_in_GPa": 122}, "structure": {"cell": {"a": 5.518}, "sites": [["Y", "4a", 0, 0, 0], ["S", "4b", 0.5, 0.5, 0.5]], "relaxed_in": "r²SCANh", "starting_structure": "a measured one from the Crystallography Open Database"}, "notes_on_the_results": {"notes": ["The DFT code strained the relaxed crystal in r²SCANh. Its stresses are corrected for a coarse k-mesh by runs of r²SCAN. r²SCAN has next to no gap there, so that correction is rough. With unscreened exchange a metal's shear constants may be further off.", "Elastic constants in GPa (atoms relaxed under strains of about 2%): C₁₁ = 244, C₁₂ = 31.1, C₄₄ = 25.2.", "A polycrystal, by Hill's mean: bulk modulus 102 GPa, shear modulus 47.0 GPa, Young's modulus 122 GPa, Poisson's ratio 0.30. The crystal is so anisotropic that the mean is only a rough guide, since Reuss's and Voigt's bounds put the shear modulus between 36.3 and 57.8 GPa.", "With 1,331 k-points on the coarse mesh in place of 1,024, the bulk and shear moduli are 102 and 48.2 GPa, and single strains' stiffnesses move by up to 4%.", "Held at the hybrid's lattice and not its own, and with its atoms relaxed, r²SCAN gives a bulk modulus of 102 GPa and a shear modulus of 48.8 GPa."], "on_the_method": {"caveats": ["With 1,331 k-points on the coarse mesh in place of 1,024, the bulk and shear moduli are 102 and 48.2 GPa, and single strains' stiffnesses move by up to 4%."]}}, "run_times": {"this_calculation": ["r²SCAN relaxation in a fixed cell for the elastic constants (2 atoms, 21×21×21 k-mesh, 1 step): 4 s on 4 vCPUs (Intel Xeon).", "r²SCAN relaxation in a fixed cell for the elastic constants, 2 runs (2 atoms, 21×21×21 k-mesh, 1 step): 7 to 8 s each on 16 vCPUs (Intel Xeon).", "r²SCANh relaxation in a fixed cell for the elastic constants, 2 runs (2 atoms, 1,024 k-points, 1 step): 43 s to 2.2 min each on 16 vCPUs.", "r²SCAN single point for the elastic constants, 6 runs (2 atoms): from 2 s (1,024 k-points) to 12 s (21×21×21 k-mesh) on 4 vCPUs, summing to 32 s.", "r²SCANh single point for the elastic constants, 2 runs (2 atoms, 11×11×11 k-mesh): 43 to 50 s each on 16 vCPUs.", "Together these used 78 vCPU-minutes."]}}